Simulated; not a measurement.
{"formula": "Nb2AuIn", "space_group": "I4/mmm", "property": "Mössbauer parameters", "of": {"nucleus": "197Au"}, "method": {"name": "r²SCAN", "program": "dft", "known_error": "Those of linear gold(I) were 11 to 38% too small, and those of square-planar gold(III) up to 1.9 mm/s off, most of all where the measured one is near zero."}, "notes": ["Spin–orbit coupling is left out, which can move the gradients at and beside Au and In. In our tests it moved some heavy elements' by next to nothing, and Bi's in Bi₂Se₃ by over half.", "The line was fitted to shifts from −1.47 to +2.45 mm/s, so one outside that range may be further off."], "structure": {"cell": {"a": 4.014, "c": 9.048}, "sites": [["Nb", "4d", 0, 0.5, 0.25], ["Au", "2a", 0, 0, 0], ["In", "2b", 0, 0, 0.5]], "relaxed_in": "r²SCAN", "starting_structure": "a calculated one from the Alexandria database"}, "values": {"sites": {"Au": {"isomer_shift_mm_per_s": null, "quadrupole_splitting_mm_per_s": -2.72, "Vzz_1e21_V_per_m2": -25.7, "asymmetry": 0, "Vzz_axis": "along c"}}}, "ground_state": {"method": "r²SCAN", "program": "dft", "energy_above_hull_meV_per_atom": 17, "magnetic_order": "none"}, "notes_on_the_results": {"notes": ["The parameters are for atoms at rest. Velocities are for the γ ray of 77.3 keV. The splitting has the sign of eQVzz, for the ground level's tabulated quadrupole moment Q of +547 mb (Stone, IAEA, INDC(NDS)-0833, 2021).", "At Au the isomer shift comes out as +3.42 mm/s.", "By Löwdin's projections in the DFT code, Au's d orbitals hold 9.50 electrons, and dxy + dx²−y² − (dxz + dyz)/2 − dz² is +0.03, with z along the axis of Vzz. These counts move charge from anions to cations, so they compare only between sites with like neighbours, and to about 0.03 electron. A positive imbalance makes Vzz more positive, but uneven p orbitals, which aren't counted, often outweigh it.", "The isomer shift is against a source in Pt, from the density at the nucleus by a straight line that is fitted to the measured shifts of 12 sites. It misses those by nearly a fifth of their range, so the shift isn't given as a value."]}, "run_times": {"this_property": ["r²SCAN single point with electric field gradients (4 atoms, 16,000 k-points): 64 s on 4 vCPUs (Intel Xeon).", "r²SCAN single point with electric field gradients on a coarser k-mesh as a check (4 atoms, 5,400 k-points): 28 s on 4 vCPUs (Intel Xeon).", "r²SCAN single point (4 atoms, 3,200 k-points): 21 s on 4 vCPUs (AMD EPYC).", "Together these used 7.5 vCPU-minutes."]}}